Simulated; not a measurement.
{"formula": "Y2RhAs", "space_group": "Amm2", "property": "orbital make-up of the electronic states", "method": {"name": "r²SCAN, with Löwdin's projections of the states", "program": "our DFT code", "known_error": "In our tests on 61 crystals, our DFT code and VASP agreed within 0.05 eV on a centre and 1 point on a share nine times in ten, but another choice of orbitals often changes a share by 10 to 60% of itself, and typically moves a centre by 0.1 eV, or by 0.3 for an early metal's d and 0.7 for a metal's p."}, "notes": ["Our DFT code projects the states on free atoms' orbitals, made orthogonal by Löwdin's method, and our own script averages over energy, so counts and shares are approximate.", "A shell's centre is the mean energy of the middle 80% of its filled states, over all its element's atoms, and its marks are the means around their 10% and 90% points. Its count includes its share of the bonds, so a formally empty shell has one too.", "Energies are from the Fermi level, and states are counted down to −12 eV, or −17 for Y 4d, As 4s and As 4p. A shell may have gaps between its marks, so its centre is a mean and needn't be a level. Weight in a distant band can pull a mark far out, and the centre too.", "Densities of states are of both spins, and are converged to about 5%, except beside narrow peaks and in dips. Those at the Fermi level are averaged over about 0.1 eV, so beside a steep edge they take in its tail.", "The rest of the states lies in shells that aren't named, such as most elements' outer s, or in no orbital, as between the atoms. Most metals' empty p shells aren't projected on, so their neighbours' counts and shares take in part of that weight.", "The d shell of Y is wide enough to take in part of the neighbours' states, so its weight in the filled states and at the Fermi level can be too high."], "caution": "The crystal's structure or ground state is in some doubt; see the notes after the results.", "values": {"filled_shells": {"Y 4d": {"electrons_per_atom": 2.0, "centre_eV": -2.2, "lower_mark_eV": null, "upper_mark_eV": -0.4}, "Rh 4d": {"electrons_per_atom": 8.5, "centre_eV": -1.98, "lower_mark_eV": -3.2, "upper_mark_eV": -0.9}, "As 4s": {"electrons_per_atom": 1.5, "centre_eV": -11.06, "lower_mark_eV": -11.4, "upper_mark_eV": -9.2}, "As 4p": {"electrons_per_atom": 3.9, "centre_eV": -3.09, "lower_mark_eV": -4.5, "upper_mark_eV": -0.8}}, "states_at_the_fermi_level_per_eV_per_atom": 0.12, "mean_states_per_eV_per_atom_in_ranges_from_the_fermi_level": {"−1.5 to 0 eV": 0.86, "−0.3 to 0 eV": 0.51, "0 to 0.3 eV": 0.1, "0 to 1.5 eV": 0.44}, "shares_at_the_fermi_level_percent": {"Y 4d": 37, "Rh 4d": 24, "As 4p": 14, "As 4s": 1, "the rest": 24}, "states_at_the_fermi_level_per_eV_per_atom_of_its_element": {"Y 4d": 0.092, "Rh 4d": 0.12, "As 4s": 0.004, "As 4p": 0.069}}, "structure": {"cell": {"a": 4.257, "b": 3.847, "c": 10.702}, "sites": [["Y", "2a", 0, 0, 0], ["Y", "2b", 0.5, 0, 0.278], ["Rh", "2a", 0, 0, 0.729], ["As", "2b", 0.5, 0, 0.559]], "relaxed_in": "r²SCAN", "starting_structure": "a calculated one from the Alexandria database"}, "ground_state": {"method": "r²SCAN", "program": "our DFT code", "energy_above_hull_meV_per_atom": 105, "magnetic_order": "none"}, "notes_on_the_results": {"notes": ["Part of Y 4d lies far down, among the s bands, which pull its lower mark down to −6.1 eV, so that isn't given as a value.", "Within 1.5 eV of the Fermi level the density of states, per eV and atom and averaged over about 0.1 eV, is highest (1.47) at −1.20 eV. It stays above half of that from −2.73 to −0.93 eV, which reaches beyond those 1.5 eV. Within 1.5 eV of the Fermi level it is lowest (0.072) at +0.05 eV.", "The remaining notes are on the crystal's structure and ground state.", "The ground state's bands, in r²SCAN, touch or overlap only slightly, and that functional can close a real gap."]}, "run_times": {"this_property": ["Our DFT code, r²SCAN single point with density of states (4 atoms, 800 k-points, 5,184-point k-mesh for the density of states): 56 s on 16 vCPUs (Intel Xeon)."]}}